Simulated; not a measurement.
{"formula": "MnS2", "space_group": "P2_1/m", "property": "refractive index and optical absorption", "method": {"name": "r²SCAN+rVV10 by independent particles, moved to HSE06's gap, without excitons, local fields, phonons or spin–orbit coupling", "program": "dft", "known_error": "We have no test on magnets, and in our tests on 54 other crystals with direct gaps over 1.2 eV, it missed the refractive index measured below the gap by 3% on average."}, "notes": ["HSE06 can hold up moments and open a false gap in a compound that is really a metal, as many with one d electron or a mixed valence are.", "The onsets share the error of HSE06's gap. In our tests on 44 magnetic insulators of 3d metals, HSE06 missed the measured gap, mostly an edge of absorption, by 0.7 eV on average, and was usually too wide.", "The remaining notes are on the crystal's structure and ground state.", "A non-collinear magnetic order, of which none was calculated, may be lower.", "Without a U, the gap in r²SCAN+rVV10 of a compound with moments on an open d shell can be several times too narrow.", "r²SCAN+rVV10 can choose the wrong magnetic order, or give one to a crystal that really has none."], "caution": "Some of these results are doubtful; see the notes after them.", "structure": {"cell": {"a": 5.745, "b": 3.342, "c": 6.084, "beta": 108.36}, "sites": [["Mn", "2e", 0.2455, 0.25, 0.4991], ["S", "2e", 0.5095, 0.25, 0.2749], ["S", "2e", 0.9934, 0.25, 0.7332]], "relaxed_in": "r²SCAN+rVV10", "starting_structure": "a calculated one from the Alexandria database"}, "values": {"refractive_index_at_long_wavelengths": 3.57, "electronic_permittivity": 12.7, "refractive_index_at_589_nm": 3.85, "refractive_index_at_589_nm_by_polarisation": {"along b": 3.48, "perpendicular to the ab plane": 3.5, "along a": 4.58}, "birefringence_at_long_wavelengths": 0.924, "birefringence_at_589_nm": 1.103, "abbe_number": null, "onset_of_direct_absorption_at_1_per_μm_eV": 1.4, "onset_above_band_gap_eV": 0.7, "onset_of_direct_absorption_at_10_per_μm_eV": 1.68, "direct_absorption_at_589_nm_per_μm": 33, "efficiency_of_an_ideal_solar_cell_0.5_μm_thick_by_direct_absorption_percent": 12.7}, "measured": ["Measured on MnS2 (hauerite, pyrite type, Pa-3): electronic permittivity 6.139 (infrared spectrum).", "Measured on MnS2 (hauerite, Pa-3): refractive index 2.69 (at 671 nm).", "Measured on MnS2 (hauerite, Pa-3): refractive index 2.69 (single crystal, at 671 nm, lithium light)."], "ground_state": {"method": "r²SCAN+rVV10", "program": "dft", "energy_above_hull_meV_per_atom": 0, "magnetic_order": "antiferromagnetic"}, "notes_on_the_results": {"notes": ["Every transition is moved up by 0.67 eV, which makes the least direct gap 1.13 eV, as in HSE06. The band gap in HSE06 is 0.69 eV, and without phonons nothing is absorbed between the two.", "The transition across r²SCAN+rVV10's least direct gap is forbidden or nearly so: its Kane energy 2|p|²/m is under 0.01 eV. The first transition at that point whose mean Kane energy is 1 eV or more lies 1.61 eV higher.", "Some polarisation reaches 1 per μm at 1.37 eV, and at 1.68 eV all of them do, a spread of 0.31 eV. The first polarisation lies along a and the last nearly perpendicular to the ab plane, 85° apart.", "Up to 8 eV, the mean ε₂, smoothed by 0.1 eV, has peaks of 12 at 2.0 eV and 17 at 3.0 eV.", "Light of 589 nm lies above the direct gap, so the index there is the real part of a complex one, which we haven't tested and which can change fast with the wavelength. The mean index doesn't rise from 656 nm to 486, where it is 4.50 and 4.02, so it has no Abbe number.", "Sunlight (AM1.5G) offers 60.8 mA/cm² above the band gap of 0.69 eV, of which a film 500 nm thick on a mirror, with no reflection at its front, absorbs 34.2 by direct transitions. With only the radiative loss of a perfect absorber with that gap, a film's efficiency would be 12.7%. With so indirect a gap a real film also absorbs with a phonon's help, as silicon does, and could be far more efficient. That is as uncertain as the absorption near the edge.", "The shift exceeds the gap that it corrects, so the strength of the absorption near the edge is uncertain. Where that absorption is strong, the index is uncertain too, even at long wavelengths. In a magnet one shift for all transitions is crude, and those within an ion's own shell, which colour many such crystals, are missing. Local fields would lower the index and the absorption most for light polarised perpendicular to its layers. In our tests on four layered semiconductors, that index less the one within the layers was 0.2 to 0.6 too high, so a large birefringence may be half the real one, and a small one many times too small or of the wrong sign.", "The remaining notes are on the crystal's structure and ground state.", "The crystal's structure is within 0.1 Å of space group R-3m.", "The crystal's relaxation began in space group P-1 with 12 atoms in the primitive cell, and ended within 0.03 Å of the higher symmetry of space group P2_1/m."]}, "run_times": {"this_property": ["HSE06 single point with band energies, 2 runs (12 atoms, 36 k-points, bands at 5 k-points, spin-polarised): 41 to 51 s each on 16 vCPUs (Intel Xeon).", "PBEsol+U single point, 6 runs (12 atoms, 20 k-points, spin-polarised): 7 to 13 s each on 4 vCPUs (Intel Xeon), summing to 54 s.", "PBEsol+U search for the lowest filling of the orbitals (12 atoms, 20 k-points, spin-polarised, light settings): 4 s on 4 vCPUs (Intel Xeon).", "r²SCAN+rVV10 single point with independent-particle optics (12 atoms, 168 k-points, 84-point k-mesh for the optics, 118 bands, k·p interpolation between the k-points, spin-polarised): 47 s on 16 vCPUs (Intel Xeon).", "r²SCAN+rVV10 single point with independent-particle optics (12 atoms, 168 k-points, 1 k-point for the optics, 35 empty bands, spin-polarised): 45 s on 16 vCPUs (Intel Xeon).", "Together these used 53 vCPU-minutes."]}}